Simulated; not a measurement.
{"formula": "K2Mn3Cl8", "space_group": "C2/m", "property": "phonon spectrum", "method": {"name": "harmonic phonons by finite displacements in r²SCAN+U+rVV10", "program": "The DFT code for the forces and phonopy 4.13 for the interpolation, with our own scripts for the force constants and sums", "known_error": "In our tests of r²SCAN on magnetic insulators, mostly with a U, the highest optical frequency at Γ, without any longitudinal shift, was typically 1% from the measured one and at worst 35% (17 crystals), and the entropy, which lacks the spins' part, up to 22% too low (4)."}, "notes": ["The force constants are from frozen waves at 8 distinct wavevectors, on a superlattice that is at least 13 Å across.", "Its magnetic state has less symmetry than its space group, as has any distortion that comes with it, which can split modes, and where it makes two kinds of one named point, the softer is listed.", "The LO–TO splitting is from Born charges and ε∞ found by perturbation theory with PBEsol+U, on the crystal as relaxed in PBEsol+U, with a U of 3.9 eV on Mn, so the longitudinal modes and the highest frequency are less sure than the rest.", "The optical frequencies at Γ are without the shift of the longitudinal modes.", "The sums over the modes are given whether or not the crystal survives to each temperature, and leave out anharmonicity, thermal expansion and the spins' part.", "An instability between the calculated wavevectors could be missed, as could a weak one to a uniform strain.", "The Debye temperature is that of a Debye spectrum with the same mean frequency, and can lie far from the usual one, which rests on the sound waves.", "The dispersion's lines are in the reciprocal axes of the conventional cell, and run from Γ up to the wave that doubles the primitive cell. A point with * is interpolated, which is least sure for the lowest branches, and can make a real mode imaginary. At ζ = 0 the longitudinal modes have their shift for that direction. The moments make some equivalent directions unlike. Each line is only one of those, and its indices don't say which.", "Wavevectors q are in the reciprocal axes of the conventional cell.", "The remaining notes are on the crystal's structure and ground state.", "In our tests on five chlorides and bromides, the gap in r²SCAN with a U was up to 1.5 eV too narrow.", "r²SCAN+U+rVV10 can choose the wrong magnetic order, or give one to a crystal that really has none."], "values": {"has_imaginary_modes": false, "highest_frequency_cm-1": 287, "optical_frequencies_at_gamma_cm-1": [62, 69, 69, 79, 84, 96, 100, 106, 109, 113, 115, 124, 129, 129, 136, 139, 142, 151, 152, 164, 165, 166, 173, 178, 196, 199, 206, 218, 222, 223, 226, 236, 242, 245, 254, 257], "highest_longitudinal_frequency_at_gamma_cm-1": 287, "frequencies_at_zone_boundary_cm-1": {"q = (1, 0, 0)": [29, 36, 52, 59, 72, 72, 80, 87, 90, 92, 97, 106, 109, 123, 124, 132, 132, 134, 137, 138, 152, 153, 162, 165, 166, 173, 176, 194, 198, 206, 221, 223, 223, 224, 238, 251, 252, 262, 286], "q = (1/2, 1/2, 1/2)": [32, 48, 52, 71, 71, 75, 78, 83, 86, 95, 109, 109, 113, 120, 123, 129, 131, 139, 139, 143, 151, 157, 161, 162, 169, 190, 191, 192, 195, 210, 214, 224, 225, 234, 238, 249, 252, 252, 262], "q = (1/2, 1/2, 0)": [35, 41, 44, 62, 70, 80, 84, 87, 89, 95, 100, 101, 112, 121, 124, 129, 138, 141, 142, 147, 147, 153, 159, 163, 170, 181, 186, 189, 210, 216, 217, 218, 226, 234, 243, 250, 252, 255, 259], "q = (1, 0, 1/2)": [41, 42, 43, 62, 66, 67, 71, 82, 86, 91, 104, 110, 115, 116, 116, 124, 128, 129, 140, 154, 154, 162, 162, 168, 170, 179, 187, 193, 197, 214, 214, 222, 227, 231, 247, 247, 248, 254, 272], "q = (0, 0, 1/2)": [47, 53, 53, 58, 66, 73, 75, 86, 91, 99, 101, 107, 113, 115, 120, 127, 129, 131, 141, 142, 146, 147, 162, 168, 170, 182, 187, 198, 200, 214, 220, 228, 228, 231, 243, 245, 248, 255, 262]}, "dispersion_cm-1": {"(ζ, 0, 0)": {"ζ = 0": [0, 0, 0, 62, 69, 70, 79, 84, 96, 101, 106, 109, 115, 115, 123, 129, 132, 136, 141, 142, 151, 152, 164, 166, 166, 178, 184, 196, 199, 207, 218, 222, 223, 226, 236, 245, 248, 254, 287], "ζ = 1/2*": [16, 25, 41, 61, 71, 73, 79, 80, 89, 98, 101, 108, 115, 121, 123, 129, 131, 136, 139, 146, 148, 152, 162, 166, 170, 173, 177, 196, 198, 206, 219, 223, 223, 225, 237, 248, 251, 258, 287], "ζ = 1": [29, 36, 52, 59, 72, 72, 80, 87, 90, 92, 97, 106, 109, 123, 124, 132, 132, 134, 137, 138, 152, 153, 162, 165, 166, 173, 176, 194, 198, 206, 221, 223, 223, 224, 238, 251, 252, 262, 286]}, "(0, ζ, 0)": {"ζ = 0": [0, 0, 0, 62, 69, 69, 79, 84, 96, 100, 106, 109, 113, 117, 123, 129, 131, 136, 139, 142, 152, 161, 164, 165, 166, 173, 196, 199, 206, 207, 218, 223, 226, 232, 242, 245, 254, 257, 267], "ζ = 1/2*": [32, 40, 49, 65, 65, 72, 88, 91, 92, 94, 99, 102, 111, 119, 128, 130, 132, 141, 142, 144, 150, 155, 160, 162, 170, 181, 186, 188, 210, 216, 217, 218, 225, 237, 242, 248, 251, 255, 261], "ζ = 1": [29, 36, 52, 59, 72, 72, 80, 87, 90, 92, 97, 106, 109, 123, 124, 132, 132, 134, 137, 138, 152, 153, 162, 165, 166, 173, 176, 194, 198, 206, 221, 223, 223, 224, 238, 251, 252, 262, 286]}, "(0, 0, ζ)": {"ζ = 0": [0, 0, 0, 62, 69, 73, 79, 84, 96, 100, 106, 109, 115, 115, 123, 129, 131, 136, 142, 147, 151, 152, 164, 165, 166, 178, 178, 196, 199, 218, 222, 223, 226, 236, 240, 245, 254, 255, 273], "ζ = 1/4*": [28, 29, 51, 65, 68, 72, 75, 81, 93, 98, 98, 108, 112, 121, 122, 127, 127, 139, 139, 147, 149, 152, 161, 164, 168, 181, 182, 196, 201, 217, 220, 221, 225, 238, 241, 247, 249, 259, 265], "ζ = 1/2": [47, 53, 53, 58, 66, 73, 75, 86, 91, 99, 101, 107, 113, 115, 120, 127, 129, 131, 141, 142, 146, 147, 162, 168, 170, 182, 187, 198, 200, 214, 220, 228, 228, 231, 243, 245, 248, 255, 262]}}, "density_of_states": {"bin_width_cm-1": 20, "percent_of_modes": [0, 3, 5, 9, 9, 9, 12, 10, 9, 8, 6, 8, 10, 2, 0]}, "mean_frequency_cm-1": 150, "mean_frequency_by_element_cm-1": {"K": 118, "Mn": 148, "Cl": 159}, "debye_temperature_of_the_mean_frequency_K": 288, "widest_gap_cm-1": 0, "zero_point_energy_meV_per_atom": 27.9, "vibrational_free_energy_meV_per_atom": {"50 K": 27, "100 K": 22, "200 K": 1, "298 K": -32, "600 K": -176, "1000 K": -427}, "vibrational_entropy_J_per_K_mol_atoms": {"50 K": 4.7, "100 K": 13.5, "200 K": 27.4, "298 K": 36.6, "600 K": 53.6, "1000 K": 66.3}, "isochoric_heat_capacity_J_per_K_mol_atoms": {"50 K": 8.5, "100 K": 17.0, "200 K": 22.3, "298 K": 23.7, "600 K": 24.6, "1000 K": 24.8}, "isochoric_specific_heat_at_298_K_J_per_g_K": 0.585, "mean_on_site_force_constant_N_per_m": {"K": 37, "Mn": 88, "Cl": 61}, "rms_displacement_along_one_axis_at_298_K_Å": {"K": 0.164, "Mn": 0.141, "Cl": 0.152}, "rms_displacement_along_one_axis_at_0_K_Å": {"K": 0.067, "Mn": 0.054, "Cl": 0.063}, "rms_displacement_by_axis_at_298_K_Å": {"K": {"a": 0.147, "b": 0.179, "c": 0.169}, "Mn": {"a": 0.153, "b": 0.138, "c": 0.133}, "Cl": {"a": 0.153, "b": 0.15, "c": 0.15}}}, "structure": {"cell": {"a": 14.82, "b": 7.557, "c": 6.522, "beta": 107.93}, "sites": [["K", "4i", 0.2637, 0, 0.8322], ["Mn", "2a", 0, 0, 0], ["Mn", "4h", 0, 0.2608, 0.5], ["Cl", "4i", 0.0992, 0, 0.401], ["Cl", "4i", 0.3918, 0, 0.5482], ["Cl", "8j", 0.0981, 0.2325, 0.8916]], "relaxed_in": "r²SCAN+U+rVV10 (U = 1.7 eV on Mn)", "starting_structure": "a calculated one from the Alexandria database"}, "ground_state": {"method": "r²SCAN+U+rVV10", "program": "dft", "energy_above_hull_meV_per_atom": 25, "magnetic_order": "antiferromagnetic"}, "notes_on_the_results": {"notes": ["The zone's boundary is listed only where a wave doubles the cell. The softest mode there has 55% of its kinetic energy on Cl and 43% on Mn, and moves the atoms mostly along b.", "The spectrum has no gap wider than 6 cm⁻¹.", "The forces are those of its calculated antiferromagnetic order at 0 K."]}, "run_times": {"this_property": ["r²SCAN+U+rVV10 single point, 190 runs (spin-polarised): from 13 s (26 atoms, 32 k-points) to 1.8 min (52 atoms, 16 k-points) on 16 vCPUs, summing to 1.8 h.", "PBEsol+U single point, 2 runs (26 atoms, spin-polarised): 8 s (18 k-points) and 14 s (60 k-points) on 16 vCPUs.", "PBEsol+U relaxation (26 atoms, 18 k-points, spin-polarised, 5 steps): 11 s on 16 vCPUs (AMD EPYC).", "PBEsol+U single point with band energies, 2 runs (26 atoms, 60 k-points, spin-polarised): 31 s (bands at 63 k-points) and 31 s (bands at 29 k-points) on 16 vCPUs.", "PBEsol+U DFPT permittivity and Born charges with their ground state (26 atoms, 18 k-points, further k-points of its own for the field's response, spin-polarised): 37 s on 16 vCPUs (AMD EPYC).", "phonopy, phonon spectrum and thermal properties from given force constants (13 atoms): 4 s on 4 vCPUs (AMD EPYC).", "phonopy, phonon density of states from given force constants (13 atoms): 2 s on 4 vCPUs (AMD EPYC).", "phonopy, phonon dispersion from given force constants (13 atoms): 1 s on 4 vCPUs (AMD EPYC).", "Together these used 29 vCPU-hours."]}}